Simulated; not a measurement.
{"formula": "BaSb2F8", "space_group": "C2/m", "property": "band gap", "method": {"name": "HSE06, without phonons or spin–orbit coupling, but for the values that name the coupling", "program": "dft", "known_error": "In our tests on ten ionic halides to which it gave 4 to 6 eV, HSE06 was 1.1 to 2.6 eV narrower than the measured band gap."}, "notes": ["HSE06's band edges were sought on its k-mesh, at points where the ground state's bands lie at or near their edges, and where its own levels pointed to a narrower gap. So a place that symmetry doesn't fix is usually taken from those bands, and is only rough.", "The change that spin–orbit coupling makes to the gap is from HSE06 made self-consistent with it.", "Coordinates of k are in the reciprocal axes of the conventional cell."], "caution": "The crystal's structure or ground state is in some doubt; see the notes after the results.", "values": {"band_gap_eV": 5.72, "gap_type": "indirect", "valence_top_at": "near k = (0.17, 0.48, −0.48)", "conduction_bottom_at": "zone-boundary point k = (1, 0, 0)", "least_direct_gap_eV": 6.3, "least_direct_gap_at": "near k = (0, 0.67, 0)", "band_gap_with_spin_orbit_eV": 5.68, "least_direct_gap_with_spin_orbit_eV": 6.26}, "structure": {"cell": {"a": 11.648, "b": 6.778, "c": 4.366, "beta": 100.46}, "sites": [["Ba", "2a", 0, 0, 0], ["Sb", "4i", 0.3399, 0, 0.518], ["F", "4i", 0.2313, 0, 1.1137], ["F", "4i", 0.4524, 0, 0.2225], ["F", "8j", 0.1234, 0.1975, 0.5347]], "relaxed_in": "r²SCAN+rVV10", "starting_structure": "a calculated one from the Alexandria database"}, "ground_state": {"method": "r²SCAN+rVV10", "program": "dft", "energy_above_hull_meV_per_atom": 43, "band_gap_eV": 4.84, "band_gap_with_spin_orbit_eV": 4.79, "magnetic_order": "none"}, "notes_on_the_results": {"notes": ["The remaining notes are on the crystal's structure and ground state.", "The crystal's relaxation moved far from the starting structure.", "The crystal's strongest bonds, judged by their lengths, formed layers before its relaxation, and now form a three-dimensional network."]}, "run_times": {"this_property": ["HSE06 single point with band energies, 2 runs (11 atoms, 36 k-points): 13 s (bands at 2 k-points) and 17 s (bands at 6 k-points) on 16 vCPUs (AMD EPYC).", "HSE06+SOC single point with band energies (11 atoms, 36 k-points, bands at 2 k-points): 98 s on 16 vCPUs (AMD EPYC).", "Together these used 34 vCPU-minutes."]}}